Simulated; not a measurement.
{"formula": "La6FeGe2S14", "space_group": "P3", "property": "refractive index and optical absorption", "method": {"name": "r²SCAN by independent particles, moved to HSE06's gap, without excitons, local fields, phonons or spin–orbit coupling", "program": "dft", "known_error": "We have no test on magnets, and in our tests on 54 other crystals with direct gaps over 1.2 eV, it missed the refractive index measured below the gap by 3% on average."}, "notes": ["HSE06 can open a false gap in a magnetic chalcogenide, pnictide or intermetallic compound of V, Cr, Fe, Co or Ni that is really a metal, or make a real gap far too wide: in one of our tests three times the measured one.", "The onsets share the error of HSE06's gap. In our tests on 44 magnetic insulators of 3d metals, HSE06 missed the measured gap, mostly an edge of absorption, by 0.7 eV on average, and was usually too wide.", "The remaining notes are on the crystal's structure and ground state.", "r²SCAN can choose the wrong magnetic order, or give one to a crystal that really has none."], "caution": "Some of these results are doubtful; see the notes after them.", "values": {"refractive_index_at_long_wavelengths": 2.38, "electronic_permittivity": 5.68, "refractive_index_at_589_nm": 2.48, "refractive_index_at_589_nm_by_polarisation": {"across c": 2.49, "along c": 2.46}, "birefringence_at_long_wavelengths": 0.027, "birefringence_at_589_nm": 0.033, "abbe_number": null, "onset_of_direct_absorption_at_1_per_μm_eV": 3.39, "onset_above_band_gap_eV": 0.79, "onset_of_direct_absorption_at_10_per_μm_eV": 4.06, "direct_absorption_at_589_nm_per_μm": 0, "efficiency_of_an_ideal_solar_cell_0.5_μm_thick_by_direct_absorption_percent": 2.4}, "structure": {"cell": {"a": 10.355, "c": 5.854}, "sites": [["La", "3d", 0.1264, 0.3551, 0], ["La", "3d", 0.356, 0.2306, 0.4972], ["Fe", "1a", 0, 0, 0.7313], ["Ge", "1b", "1/3", "2/3", 0.585], ["Ge", "1c", "2/3", "1/3", 0.0785], ["S", "1b", "1/3", "2/3", 0.2126], ["S", "1c", "2/3", "1/3", 0.7066], ["S", "3d", 0.0837, 0.2403, 0.4973], ["S", "3d", 0.1075, 0.5853, 0.732], ["S", "3d", 0.2403, 0.1541, 0.9681], ["S", "3d", 0.5207, 0.1079, 0.2267]], "relaxed_in": "r²SCAN", "starting_structure": "a guess, made by putting other elements into another crystal's structure, and relaxing or resizing it with learned potentials"}, "ground_state": {"method": "r²SCAN", "program": "dft", "energy_above_hull_meV_per_atom": 0, "magnetic_order": "ferromagnetic", "kind_of_order_is_decided_in_this_method": false}, "notes_on_the_results": {"notes": ["Every transition is moved up by 1.64 eV, which makes the least direct gap 2.61 eV, as in HSE06. That is also its band gap, to within 0.02 eV.", "The transition across r²SCAN's least direct gap, at M, is forbidden or nearly so: its Kane energy 2|p|²/m is under 0.01 eV. The first transition at that point whose mean Kane energy is 1 eV or more lies 2.39 eV higher.", "Direct absorption that is under 1 per μm, but can still matter in a thick piece, begins at the least direct gap of 2.61 eV.", "Some polarisation reaches 1 per μm at 2.65 eV, but from 2.67 to 3.29 eV none does, and only at 3.87 eV do they all. By axis, it is first reached at 3.31 eV across c and 3.41 eV along c. In between, the strongest absorption falls back to 0.00 per μm, at 2.81 eV.", "Up to 10 eV, the mean ε₂, smoothed, has peaks of 1.5 at 4.2 eV and 9.8 at 7.8 eV.", "The mean index rises by 0.0800 from 656 to 486 nm, for an Abbe number of 18.5, which doesn't count, since the crystal absorbs at or near those wavelengths.", "Sunlight (AM1.5G) offers 5.0 mA/cm² above the band gap of 2.60 eV, of which a film 500 nm thick on a mirror, with no reflection at its front, absorbs 1.1. With only the radiative loss of a perfect absorber with that gap, a film's efficiency would be 2.4%. That is as uncertain as the absorption near the edge.", "The shift exceeds the gap that it corrects, so the strength of the absorption near the edge is uncertain. Where that absorption is strong, the index is uncertain too, even at long wavelengths. In a magnet one shift for all transitions is crude, and those within an ion's own shell, which colour many such crystals, are missing. Its magnetic order, with its orbitals, has less symmetry than the given structure, and so adds to any difference between polarisations. Domains, or warmth, would average that part out. r²SCAN misplaces the f levels of La, so the transitions from or to them are unreliable.", "The order of its spins splits polarisations that the given structure makes alike, so the spread of the onsets is unsure, and the birefringence may owe something to that order.", "A weaker band lies below the main absorption, and the onset at 1 per μm may be either's.", "The remaining notes are on the crystal's structure and ground state.", "The magnetic order is undecided, since the lowest states are too close to rank with confidence.", "A distortion to a lower symmetry strains the crystal by up to 0.5% and shifts atoms by up to 0.04 Å, which is averaged out in the structure that is given.", "Without a U, the gap in r²SCAN of a compound with moments on an open d shell can be several times too narrow."]}, "run_times": {"this_property": ["HSE06 single point with band energies (23 atoms, 12 k-points, bands at 7 k-points, spin-polarised): 4.8 min on 16 vCPUs (AMD EPYC).", "r²SCAN single point with independent-particle optics, 2 runs (23 atoms, 96 k-points, spin-polarised): 4.7 min (1 k-point for the optics, 111 empty bands) and 2.8 h (177 empty bands) on 16 vCPUs (AMD EPYC).", "Together these used 47 vCPU-hours."]}}